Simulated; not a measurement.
{"formula": "TiBr2", "space_group": "P6_3mc", "property": "refractive index and optical absorption", "method": {"name": "r²SCAN+U+rVV10 by independent particles, moved to HSE06's gap, without excitons, local fields, phonons or spin–orbit coupling", "program": "dft", "known_error": "We have no test on magnets, and in our tests on 54 other crystals with direct gaps over 1.2 eV, it missed the refractive index measured below the gap by 3% on average."}, "notes": ["In a magnet one shift for all transitions is crude, and those within an ion's own shell, which colour many such crystals, are missing. Local fields would lower the index and the absorption most for light polarised perpendicular to its layers. In our tests on four layered semiconductors, that index less the one within the layers was 0.2 to 0.6 too high, so a large birefringence may be half the real one, and a small one many times too small or of the wrong sign.", "The onsets share the error of HSE06's gap. In our tests on 44 magnetic insulators of 3d metals, HSE06 missed the measured gap, mostly an edge of absorption, by 0.7 eV on average, and was usually too wide.", "The remaining notes are on the crystal's structure and ground state.", "In our tests on five chlorides and bromides, the gap in r²SCAN with a U was up to 1.5 eV too narrow.", "r²SCAN+U+rVV10 can choose the wrong magnetic order, or give one to a crystal that really has none."], "caution": "Some of these results are doubtful; see the notes after them.", "values": {"refractive_index_at_long_wavelengths": 1.98, "electronic_permittivity": 3.92, "refractive_index_at_589_nm": 2.06, "refractive_index_at_589_nm_by_polarisation": {"across c": 2.1, "along c": 1.96}, "birefringence_at_long_wavelengths": 0.114, "birefringence_at_589_nm": 0.181, "abbe_number": 11, "onset_of_direct_absorption_at_1_per_μm_eV": 2.78, "onset_above_band_gap_eV": 0.2, "onset_of_direct_absorption_at_10_per_μm_eV": 2.83, "direct_absorption_at_589_nm_per_μm": 0, "efficiency_of_an_ideal_solar_cell_0.5_μm_thick_by_direct_absorption_percent": 5.4}, "structure": {"cell": {"a": 3.893, "c": 12.475}, "sites": [["Ti", "2b", "1/3", "2/3", 0], ["Br", "2a", 0, 0, 0.1218], ["Br", "2b", "1/3", "2/3", 0.3783]], "relaxed_in": "r²SCAN+U+rVV10 (U = 1.4 eV on Ti)", "starting_structure": "a calculated one from the Open Quantum Materials Database"}, "ground_state": {"method": "r²SCAN+U+rVV10", "program": "dft", "energy_above_hull_meV_per_atom": 0, "magnetic_order": "antiferromagnetic"}, "notes_on_the_results": {"notes": ["Every transition is moved up by 0.53 eV, which makes the least direct gap 2.78 eV, as in HSE06. The band gap in HSE06 is 2.59 eV, and without phonons nothing is absorbed between the two.", "The transition across r²SCAN+U+rVV10's least direct gap is weak: its Kane energy 2|p|²/m is 0.10 eV, as a mean over polarisations (0.16 across c and 0.00 along c). That is summed over the 2 transitions within about 0.03 eV of the lowest. No transition at that point up to 3.0 eV higher has a mean Kane energy of 1 eV. But absorption is strong just above that gap, so the transition across the least direct gap doesn't describe the edge.", "Some polarisation reaches 1 per μm at 2.78 eV, but from 3.25 to 3.46 eV none does, and only at 3.74 eV do they all. By axis, it is first reached at 2.78 eV across c and 3.74 eV along c. In between, the strongest absorption falls back to 0.00 per μm, at 3.37 eV.", "Up to 10 eV, the mean ε₂, smoothed by 0.1 eV, has peaks of 1.0 at 2.9 eV, 1.1 at 3.8 eV, 0.99 at 5.0 eV and 6.4 at 7.3 eV.", "Sunlight (AM1.5G) offers 5.2 mA/cm² above the band gap of 2.59 eV, of which a film 500 nm thick on a mirror, with no reflection at its front, absorbs 2.6 by direct transitions. With only the radiative loss of a perfect absorber with that gap, a film's efficiency would be 5.4%.", "The order of its spins splits polarisations that the given structure makes alike, so the spread of the onsets is unsure, and the birefringence may owe something to that order.", "A weaker band lies below the main absorption, and the onset at 1 per μm may be either's.", "The remaining notes are on the crystal's structure and ground state.", "The crystal's relaxation moved far from the starting structure.", "The crystal's relaxation began in space group Pmn2_1 with 12 atoms in the primitive cell, and ended within 0.03 Å of the higher symmetry of space group P6_3mc.", "The lowest calculated mixture of competing phases rests on the fitted energy of Ti, with which that metal's compounds are usually off by 0.1 eV for each of its atoms, and seldom by over 0.3. Alloys and other metal-rich compounds of Ti are left out in r²SCAN+U+rVV10, and one of them might lower the mixture."]}, "run_times": {"this_property": ["HSE06 single point with band energies, 2 runs (12 atoms, 30 k-points, bands at 9 k-points, spin-polarised): 92 s to 1.8 min each on 16 vCPUs (Intel Xeon).", "PBEsol+U single point, 2 runs (12 atoms, 8 k-points, spin-polarised): 12 to 16 s each on 4 vCPUs (Intel Xeon).", "PBEsol+U search for the lowest filling of the orbitals (12 atoms, 8 k-points, spin-polarised, light settings): 49 s on 4 vCPUs (Intel Xeon).", "r²SCAN+U+rVV10 single point with independent-particle optics (12 atoms, 112 k-points, 56-point k-mesh for the optics, 131 bands, k·p interpolation between the k-points, spin-polarised): 70 s on 16 vCPUs (Intel Xeon).", "r²SCAN+U+rVV10 single point with independent-particle optics (12 atoms, 112 k-points, 1 k-point for the optics, 43 empty bands, spin-polarised): 71 s on 16 vCPUs (Intel Xeon).", "Together these used 96 vCPU-minutes."]}}